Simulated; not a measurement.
{"material": "Hf5NiSb3", "space_group": "P6_3/mcm (193)", "method": "Plane-wave PAW DFT in our DFT code, on a perfect, fully ordered crystal, which may really be disordered, or stable only at another pressure or temperature. The main method, r²SCAN, relaxed it at 0 K within its space group, and searched its primitive cell for a lower electronic or magnetic state. Its Fermi surface is in r²SCAN, PBEsol, LAK (the meta-GGA of Lebeda, Aschebrock and Kümmel), HSE06 and r²SCAN with spin–orbit coupling, all from that structure and any moments, with no further search. Spin–orbit coupling is left out unless it's named. The interpolated bands were cut into sheets at a row of energies, for a thermal mean at 295 K, and Chambers's formula was summed over the electrons' semiclassical orbits on them, without magnetic breakdown. Except in any section on phonons, the scattering isn't calculated. Every state is assumed to have either the same mean free path λ or the same relaxation time, whose size then cancels from the weak-field Hall coefficient. In r²SCAN, PBEsol, LAK, HSE06 and r²SCAN with spin–orbit coupling the sheets are the program's coarser ones, since the run with the usual ones failed. The Hall tensors for assumed scattering in r²SCAN, PBEsol, LAK, HSE06 and r²SCAN with spin–orbit coupling, at 295 K, and any bands' parts of them, come instead from further runs, in which our own code summed the weak-field limit of Chambers's formula over the sheets' triangles, with no orbits. Those sheets were cut at the usual accuracy.", "definitions": "The Hall tensor R is that of E = (R B) × J, and is negative for electrons. Its mean is a third of its trace. The Hall density is 1/|eR|, from that mean, and counts the carriers only for a single round pocket. ρλ is the resistivity times an equal path, and its mean is that of the mean conductivity. The Hall mobility is the size of the mean R over the mean resistivity, so in an anisotropic metal it mixes directions. It's left out where the anisotropy is extreme, or puts it above the mobility for every choice of axes. The ballistic conductance is per area of the named plane. x lies along a, y in the plane of a and b, and z at right angles to both.", "tests": "Our tests, as shares of a Hall tensor's largest component (or of 0.5e-10 m³/C, if that is more), for assumed scattering: in the main method, finer meshes and sheets moved about 4,000 metals' tensors at 0 K by a median 0.3%, about one in 100 by over 10%, and the worst by 56%. Our own sum over the triangles stands in for the orbits where the usual sheets failed, where ρλ differs over tenfold between directions, or where the tensors at 0 and 295 K lie very far apart. In PBEsol, VASP with BoltzTraP2 repeated 131 cells of up to 8 atoms within a median 2.5% for equal paths and 5% for equal times, though a tenth were over about 20% off, and the worst 73%. The finer settings moved the mean transverse magnetoresistance at 100 T nm by a median 0.3% of itself and up to 20%, where it's over 0.001%. HSE06's k-mesh is twice as coarse as the others', and neither it nor the phonons' meshes were tested.", "lab_check": "Our Hall coefficients missed their lab check, which was fixed beforehand for equal paths. In 15 nonmagnetic compounds at room temperature, two of them silicides and none an aluminide, the main method's differed from the measured ones by a median 59%, with one sign wrong, and 5 of 14 elements' signs were wrong too. For equal times the compounds' differed by 57%, with no sign wrong. With the phonons' own scattering they differed by 39%, with no sign wrong, in the 14 that gave a value. Most of the measurements are of films or were read off figures, and three doubtful ones were left out. Other studies of three of our worst misses, which we looked for only afterwards, differ from those used by up to tenfold and lie nearer to ours, so these figures may overstate our errors up to twofold.", "series": ["Crystals in P6_3/mcm with 4+6 Hf, 6 Sb and 2 X in the primitive cell: Hall coefficients"], "doubts": ["Some of these results are doubtful; see the notes after them."], "with_the_phonons'_scattering": "Its phonons weren't calculated, so its stability is unchecked too.", "Hall_coefficient_at_295_K_for_assumed_scattering_1e-10_m3_C": {"r²SCAN": {"equal_mean_free_paths": {"field along a": 3.58, "field along c": 1.52, "mean": 2.89}, "equal_relaxation_times": {"field along a": 0.951, "field along c": -10.9, "mean": -3.0}}, "PBEsol": {"equal_mean_free_paths": {"field along a": 3.88, "field along c": -1.54, "mean": 2.07}, "equal_relaxation_times": {"field along a": 1.51, "field along c": -12.0, "mean": -2.98}}, "LAK": {"equal_mean_free_paths": {"field along a": 3.64, "field along c": 0.54, "mean": 2.6}, "equal_relaxation_times": {"field along a": 1.08, "field along c": -12.9, "mean": -3.59}}, "HSE06": {"equal_mean_free_paths": {"field along a": 3.68, "field along c": 3.97, "mean": 3.78}, "equal_relaxation_times": {"field along a": 0.847, "field along c": -10.7, "mean": -3.01}}, "r²SCAN with spin–orbit coupling": {"equal_mean_free_paths": {"field along a": 1.99, "field along c": 2.01, "mean": 2.0}, "equal_relaxation_times": {"field along a": 1.02, "field along c": -7.34, "mean": -1.77}}}, "its_mean_for_equal_paths": {"sign": "All 5 methods with a value have it positive, though they share that assumption.", "range_across_methods_1e-10_m3_C": 1.78, "as_percent_of_their_mean_size": 67.0, "equal_times_give_the_opposite_sign_in": ["r²SCAN", "PBEsol", "LAK", "HSE06", "r²SCAN with spin–orbit coupling"]}, "by_band_in_r²SCAN_for_equal_paths": {"about": "The bands near the Fermi level, upwards in energy, but for those with next to no part. Two that a screw axis sticks together on a face of the zone count as one.", "bands": [{"percent_of_the_conductivity": 2.7, "part_of_the_mean_Hall_coefficient_1e-10_m3_C": 1.05}, {"percent_of_the_conductivity": 19.9, "part_of_the_mean_Hall_coefficient_1e-10_m3_C": 3.08}, {"percent_of_the_conductivity": 68.9, "part_of_the_mean_Hall_coefficient_1e-10_m3_C": 1.63}, {"percent_of_the_conductivity": 8.6, "part_of_the_mean_Hall_coefficient_1e-10_m3_C": -2.86}]}, "magnetoresistance": {"about": "The rise of the resistivity in a field, in % and to no finer than 0.001, for equal paths. It depends only on the field times the path. A mean is over fields and currents along x, y and z. These values have no lab check.", "transverse_mean": {"r²SCAN": {"100 T nm": 3.7, "1000 T nm": 98.0}, "PBEsol": {"100 T nm": 3.7, "1000 T nm": 94.0}, "LAK": {"100 T nm": 3.9, "1000 T nm": 100.0}, "HSE06": {"100 T nm": 3.9, "1000 T nm": 100.0}, "r²SCAN with spin–orbit coupling": {"100 T nm": 3.3, "1000 T nm": 89.0}}, "longitudinal_mean": {"r²SCAN": {"100 T nm": 1.7, "1000 T nm": 24.0}, "PBEsol": {"100 T nm": 1.8, "1000 T nm": 26.0}, "LAK": {"100 T nm": 1.7, "1000 T nm": 24.0}, "HSE06": {"100 T nm": 1.8, "1000 T nm": 24.0}, "r²SCAN with spin–orbit coupling": {"100 T nm": 1.4, "1000 T nm": 24.0}}, "in_r²SCAN_at_100_T_nm": {"field along x": {"current along x": 2.3, "current along y": 5.0, "current along z": 3.6}, "field along y": {"current along x": 5.0, "current along y": 2.3, "current along z": 3.6}, "field along z": {"current along x": 2.5, "current along y": 2.5, "current along z": 0.53}}}, "Fermi_surface": {"r²SCAN": {"rho_lambda_1e-16_ohm_m2": {"along a": 32.5, "along c": 9.81, "mean": 18.4}, "mean_speed_1e5_m_s": 3.98, "ballistic_conductance_1e15_S_m2": {"(0001)": 0.607, "(10-10)": 0.275, "(11-20)": 0.275, "(10-11)": 0.511}}, "PBEsol": {"rho_lambda_1e-16_ohm_m2": {"along a": 35.1, "along c": 8.86, "mean": 17.7}, "mean_speed_1e5_m_s": 3.78, "ballistic_conductance_1e15_S_m2": {"(0001)": 0.658, "(10-10)": 0.267, "(11-20)": 0.268, "(10-11)": 0.546}}, "LAK": {"rho_lambda_1e-16_ohm_m2": {"along a": 32.0, "along c": 10.4, "mean": 18.9}, "mean_speed_1e5_m_s": 4.01, "ballistic_conductance_1e15_S_m2": {"(0001)": 0.577, "(10-10)": 0.274, "(11-20)": 0.275, "(10-11)": 0.488}}, "HSE06": {"rho_lambda_1e-16_ohm_m2": {"along a": 33.8, "along c": 10.4, "mean": 19.4}, "mean_speed_1e5_m_s": 4.62, "ballistic_conductance_1e15_S_m2": {"(0001)": 0.572, "(10-10)": 0.262, "(11-20)": 0.263, "(10-11)": 0.482}}, "r²SCAN with spin–orbit coupling": {"rho_lambda_1e-16_ohm_m2": {"along a": 38.2, "along c": 10.5, "mean": 20.4}, "mean_speed_1e5_m_s": 3.74, "ballistic_conductance_1e15_S_m2": {"(0001)": 0.553, "(10-10)": 0.237, "(11-20)": 0.237, "(10-11)": 0.468}}}, "at_0_K": {"Hall_coefficient_1e-10_m3_C": {"r²SCAN": {"equal_mean_free_paths": {"field along a": 4.83, "field along c": 1.64, "mean": 3.77}, "equal_relaxation_times": {"field along a": 0.208, "field along c": -9.53, "mean": -3.04}}}, "largest_change_of_a_component_with_finer_meshes_and_sheets_in_r²SCAN": {"equal_mean_free_paths": {"1e-10_m3_C": 0.17, "percent_of_the_largest_component": 3.6}, "equal_relaxation_times": {"1e-10_m3_C": 0.059, "percent_of_the_largest_component": 0.6}}}, "copper_calculated_likewise": {"Hall_coefficient_at_295_K_1e-10_m3_C": {"with_the_phonons'_scattering": {"r²SCAN": -0.399, "PBEsol": -0.389, "RPBE": -0.477}, "equal_mean_free_paths": {"r²SCAN": -0.357, "PBEsol": -0.358, "LAK": -0.35, "HSE06": -0.375}, "equal_relaxation_times": {"r²SCAN": -0.452, "PBEsol": -0.453, "LAK": -0.444, "HSE06": -0.472}}, "transverse_magnetoresistance_at_100_T_nm_percent": {"r²SCAN": 0.027, "PBEsol": 0.027, "LAK": 0.027, "HSE06": 0.028}}, "structure_in_r²SCAN": {"conventional_cell": {"lengths_A": [8.5313, 8.5313, 5.7015], "angles_deg": [90.0, 90.0, 120.0]}, "primitive_vectors_A": [[8.5313, 0.0, 0.0], [-4.2657, 7.3884, 0.0], [0.0, 0.0, 5.7015]], "fractional_sites": [["Hf", 0.3333, 0.6667, 0.0], ["Hf", 0.6667, 0.3333, 0.5], ["Hf", 0.6667, 0.3333, 0.0], ["Hf", 0.3333, 0.6667, 0.5], ["Hf", 0.2548, 0.0, 0.25], ["Hf", 0.0, 0.2548, 0.25], ["Hf", 0.7452, 0.7452, 0.25], ["Hf", 0.7452, 0.0, 0.75], ["Hf", 0.0, 0.7452, 0.75], ["Hf", 0.2548, 0.2548, 0.75], ["Ni", 0.0, 0.0, 0.0], ["Ni", 0.0, 0.0, 0.5], ["Sb", 0.6105, 0.0, 0.25], ["Sb", 0.0, 0.6105, 0.25], ["Sb", 0.3895, 0.3895, 0.25], ["Sb", 0.3895, 0.0, 0.75], ["Sb", 0.0, 0.3895, 0.75], ["Sb", 0.6105, 0.6105, 0.75]]}, "notes_on_the_results": {"doubts": ["In HSE06 the program warned of a possible lower state, with a gap or unpaired spins, though true metals can get that warning too. None was searched for.", "The mean Hall coefficient's sign depends on the scattering: r²SCAN's for equal paths is the opposite of that for equal times, and so may be wrong.", "In r²SCAN its ρλ differs 3.3-fold between directions, so a polycrystal's Hall coefficient can lie far from this mean."]}, "run_times": ["r²SCAN relaxation of the crystal, with a search for lower electronic states, in our DFT code (18 atoms): 276 s on 32 vCPUs (AMD EPYC).", "r²SCAN Fermi sheets at 295 K, with their orbits in a magnetic field, in our DFT code, in which at least one calculation stopped for want of memory: 228 s on 16 vCPUs (Intel Xeon).", "r²SCAN Fermi sheets at 295 K, with their orbits in a magnetic field, in our DFT code (18 atoms): 187 s on 16 vCPUs (Intel Xeon).", "r²SCAN Fermi sheets at 0 K, with their orbits in a magnetic field, in our DFT code, 2 runs (18 atoms): 70 to 106 s each on 16 vCPUs (AMD EPYC, Intel Xeon).", "PBEsol Fermi sheets at 295 K, with their orbits in a magnetic field, in our DFT code, in which at least one calculation stopped for want of memory: 164 s on 16 vCPUs (Intel Xeon).", "PBEsol Fermi sheets at 295 K, with their orbits in a magnetic field, in our DFT code (18 atoms): 262 s on 16 vCPUs (Intel Xeon).", "LAK Fermi sheets at 295 K, with their orbits in a magnetic field, in our DFT code, in which at least one calculation stopped for want of memory: 156 s on 16 vCPUs (Intel Xeon).", "LAK Fermi sheets at 295 K, with their orbits in a magnetic field, in our DFT code (18 atoms): 204 s on 16 vCPUs (Intel Xeon).", "HSE06 Fermi sheets at 295 K, with their orbits in a magnetic field, in our DFT code, in which at least one calculation stopped for want of memory: 219 s on 16 vCPUs (AMD EPYC).", "HSE06 Fermi sheets at 295 K, with their orbits in a magnetic field, in our DFT code (18 atoms): 213 s on 16 vCPUs (Intel Xeon).", "r²SCAN with spin–orbit coupling Fermi sheets at 295 K, with their orbits in a magnetic field, in our DFT code, in which at least one calculation stopped for want of memory: 538 s on 16 vCPUs (Intel Xeon).", "r²SCAN with spin–orbit coupling Fermi sheets at 295 K, with their orbits in a magnetic field, in our DFT code (18 atoms): 640 s on 16 vCPUs (Intel Xeon).", "r²SCAN Fermi sheets at 295 K, for the sum over their triangles, in our DFT code (18 atoms): 378 s on 16 vCPUs (AMD EPYC).", "PBEsol Fermi sheets at 295 K, for the sum over their triangles, in our DFT code, 2 runs (18 atoms): 81 to 417 s each on 16 vCPUs (AMD EPYC, Intel Xeon).", "LAK Fermi sheets at 295 K, for the sum over their triangles, in our DFT code, 2 runs (18 atoms): 97 to 688 s each on 16 vCPUs (AMD EPYC, Intel Xeon).", "HSE06 Fermi sheets at 295 K, for the sum over their triangles, in our DFT code, 2 runs (18 atoms): 407 to 1,121 s each on 16 vCPUs (AMD EPYC, Intel Xeon).", "r²SCAN with spin–orbit coupling Fermi sheets at 295 K, for the sum over their triangles, in our DFT code, in which at least one calculation stopped for want of memory, 2 runs: 206 to 396 s each on 16 vCPUs (AMD EPYC, Intel Xeon).", "r²SCAN with spin–orbit coupling Fermi sheets at 295 K, for the sum over their triangles, in our DFT code, 2 runs (18 atoms): 374 to 1,698 s each on 32 vCPUs (AMD EPYC)."]}